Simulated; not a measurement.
{"formula": "Sc2Cr3Si4", "space_group": "P2_1/c", "property": "plasma frequency and Fermi velocity", "method": {"name": "r²SCAN", "program": "The DFT code and BoltzTraP2 26.3.1", "known_error": "In our tests on 28 metals, its plasma frequencies missed the measured ones by 13% in the median and were mostly too high, most of all in the magnets Fe and FeSn, at 1.7 and 2.6 times the measured."}, "notes": ["The sums over the Fermi surface are at 300 K, without spin–orbit coupling. The plasma frequency is Drude's, unscreened. All electrons are taken to have one mean free path λ, which isn't calculated. Correlations that make electrons heavier are left out.", "These are the figures of the magnetic order that is given, and can change much with that order.", "The remaining notes are on the crystal's structure and ground state.", "A non-collinear magnetic order, of which none was calculated, may be lower.", "r²SCAN can give a metal moments that are too large, or that the real one lacks, and can choose the wrong order."], "caution": "Some of these results are doubtful; see the notes after them.", "values": {"plasma_frequency_eV": 1.26, "rms_fermi_velocity_1e5_m_per_s": 2.16, "resistivity_times_mean_free_path_1e-16_ohm_m2": 73.6, "lowest_plasma_frequency_eV": 1.15, "highest_plasma_frequency_eV": 1.33, "resistivity_times_mean_free_path_along_best_axis_1e-16_ohm_m2": 66.1, "resistivity_times_mean_free_path_along_worst_axis_1e-16_ohm_m2": 80.6, "spin_polarisation_of_current_percent": -67}, "structure": {"cell": {"a": 6.501, "b": 6.499, "c": 6.387, "beta": 109.63}, "sites": [["Sc", "4e", 0.3121, 0.1687, 0.4422], ["Cr", "2a", 0, 0, 0], ["Cr", "4e", 0.2521, 0.6652, 0.2497], ["Si", "4e", 0.0029, 0.6337, 0.8695], ["Si", "4e", 0.4085, 0.5444, 0.6312]], "relaxed_in": "r²SCAN", "starting_structure": "a calculated one from the Alexandria database"}, "ground_state": {"method": "r²SCAN", "program": "dft", "energy_above_hull_meV_per_atom": 0, "magnetic_order": "ferromagnetic"}, "notes_on_the_results": {"notes": ["The plasma frequency is 1.33 eV at 9° from a, 1.30 along b and 1.15 at 9° from the normal to the ab plane, with a root mean square of 1.26.", "The resistivity times λ is 66.1 × 10⁻¹⁶ Ω m² along b, 75.5 at 4° from a and 80.6 at 4° from the normal to the ab plane, with a harmonic mean of 73.6.", "The mean plasma frequency is 0.51 eV for the majority spin and 1.16 eV for the minority spin, which add in squares. In these sums the two spins have 0.08 and 0.10 states per eV and atom, with root-mean-square velocities of 1.30 and 2.67 × 10⁵ m/s. With one relaxation time, the current's spin polarisation is 67%, in favour of the minority spin.", "A check of the slopes at some points suggests that the interpolation makes the plasma frequency about 4% too low.", "In this method it has few carriers, whose number rests on a slight overlap of the bands, so these figures are only rough."]}, "run_times": {"this_property": ["r²SCAN single point with band energies, 45 runs (18 atoms, 360 k-points, spin-polarised): from 49 s (bands at 300 k-points) to 3.2 min (bands at 320 k-points) on 16 vCPUs, summing to 93 min.", "BoltzTraP2, band interpolation and Boltzmann transport, 4 runs (18 atoms, 14 bands): from 4 s (90 irreducible k-points) to 19 s (1,661 irreducible k-points) on 4 vCPUs (AMD EPYC), summing to 33 s.", "BoltzTraP2, band interpolation and Boltzmann transport, 2 runs (18 atoms, 14 bands): 39 s (4,720 irreducible k-points) and 7.9 min (12,873 irreducible k-points) on 32 vCPUs.", "Together these used 29 vCPU-hours."]}}